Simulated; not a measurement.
{"formula": "BaMgAs2", "space_group": "Fmm2", "property": "Seebeck coefficient against doping and temperature", "of": {"carriers": "holes"}, "method": {"name": "Boltzmann equation at a constant relaxation time, on r²SCAN's bands with spin–orbit coupling and without rVV10", "program": "The DFT code and BoltzTraP2 26.3.1", "known_error": "In our tests on six undoped semimetals at 300 K, it had the wrong sign in four, and missed the measured coefficients by 9 to 177 μV/K. In later tests with the DFT code on ScAs and WSi₂, whose bands overlap by over 1 eV, it had the right signs, and missed their small coefficients by up to 7 μV/K. In our tests on 18 doped crystals with gaps under 1 eV in r²SCAN, it missed 76 measured coefficients by 24 μV/K in the median, and nine in ten by under 100."}, "notes": ["BoltzTraP2 interpolated the bands from 537 k-points that symmetry leaves distinct, and misses further points near the edges by about 2 meV.", "The undoped values hang on the gap, and the coefficient above all on the assumption that electrons and holes have the same relaxation time.", "Each mass is that of one parabolic band with as many holes and the same conductivity or Seebeck coefficient. Those are of the holes alone, and count the undoped crystal's own among them.", "While one sign of carrier conducts, the coefficient depends on how the relaxation time changes with energy, and not on its length. The second set of values has scattering in proportion to the density of states, which in doped crystals missed measurements by more, nearly always falling short, and sometimes had the wrong sign.", "Doping only moves the Fermi level in the static crystal's bands, which is crude at 10²¹ per cm³. Phonon drag and polarons are left out, and whether the crystal can be so doped or so heated isn't calculated."], "caution": "Some of these results are doubtful; see the notes after them.", "structure": {"cell": {"a": 6.14, "b": 23.545, "c": 5.978}, "sites": [["Ba", "8c", 0, 0.1093, 0], ["Mg", "8b", 0.25, 0.25, 0.2486], ["As", "8c", 0, 0.1831, 0.4985], ["As", "8d", 0.2015, 0, 0.2871]], "relaxed_in": "r²SCAN+rVV10", "starting_structure": "a calculated one from the Alexandria database"}, "values": {"net_doping_per_cm3": [1e+18, 1e+19, 1e+20, 1e+21], "seebeck_coefficient_microvolt_per_K": {"300 K": [-108, -117, -77, 106], "600 K": [-100, -101, -99, 91], "900 K": [-106, -106, -104, 54]}, "seebeck_coefficient_with_scattering_by_density_of_states_microvolt_per_K": {"300 K": [-77, -90, -169, -12], "600 K": [-48, -52, -87, -158], "900 K": [-40, -42, -61, -149]}, "seebeck_coefficient_by_axis_microvolt_per_K": {"a": {"300 K": [-61, -55, 94, 104], "600 K": [-34, -29, 34, 129], "900 K": [-26, -22, 18, 133]}, "b": {"300 K": [54, 62, 128, 39], "600 K": [115, 119, 140, 88], "900 K": [119, 123, 146, 119]}, "c": {"300 K": [-113, -124, -110, 108], "600 K": [-105, -106, -113, 77], "900 K": [-112, -113, -115, 28]}}, "conductivity_over_relaxation_time_1e18_per_ohm_m_s": {"300 K": [9.5, 8.1, 3.7, 12], "600 K": [20, 19, 14, 14], "900 K": [29, 28, 24, 18]}, "conductivity_over_relaxation_time_by_axis_1e18_per_ohm_m_s": {"a": {"300 K": [2.1, 1.9, 1.6, 10], "600 K": [4.0, 3.9, 3.6, 12], "900 K": [5.9, 5.9, 5.7, 13]}, "b": {"300 K": [0.11, 0.11, 0.17, 0.62], "600 K": [0.11, 0.11, 0.16, 0.57], "900 K": [0.14, 0.14, 0.17, 0.56]}, "c": {"300 K": [26, 22, 9.5, 26], "600 K": [56, 53, 37, 31], "900 K": [81, 79, 65, 40]}}, "undoped_seebeck_coefficient_microvolt_per_K": {"300 K": -107, "600 K": -99, "900 K": -106}, "undoped_seebeck_coefficient_with_scattering_by_density_of_states_microvolt_per_K": {"300 K": -75, "600 K": -47, "900 K": -40}, "undoped_seebeck_coefficient_by_axis_microvolt_per_K": {"a": {"300 K": -61, "600 K": -35, "900 K": -27}, "b": {"300 K": 53, "600 K": 115, "900 K": 118}, "c": {"300 K": -112, "600 K": -104, "900 K": -112}}, "undoped_conductivity_over_relaxation_time_1e18_per_ohm_m_s": {"300 K": 9.6, "600 K": 20, "900 K": 29}, "undoped_conductivity_over_relaxation_time_by_axis_1e18_per_ohm_m_s": {"a": {"300 K": 2.2, "600 K": 4.0, "900 K": 5.9}, "b": {"300 K": 0.1, "600 K": 0.11, "900 K": 0.14}, "c": {"300 K": 27, "600 K": 56, "900 K": 81}}, "undoped_carriers_of_each_sign_per_cm3": {"300 K": 1.5e+19, "600 K": 5e+19, "900 K": 1.1e+20}, "fermi_level_below_the_valence_band_top_eV": {"300 K": [-0.09, -0.08, -0.04, 0.06], "600 K": [-0.14, -0.14, -0.09, 0.05], "900 K": [-0.18, -0.17, -0.14, 0.04]}, "conductivity_mass_in_electron_masses": {"300 K": [3.1, 3.1, 3.1, 2.3], "600 K": [2.5, 2.5, 2.4, 2.2], "900 K": [2.3, 2.3, 2.3, 2.1]}, "seebeck_mass_in_electron_masses": {"300 K": [6.3, 6.3, 6.2, 4.1], "600 K": [3.7, 3.7, 3.6, 2.7], "900 K": [2.8, 2.8, 2.7, 2.3]}, "highest_power_factor_over_relaxation_time_1e10_W_per_m_K2_s": {"300 K": 15, "600 K": 12, "900 K": 5.1}, "doping_at_that_power_factor_per_cm3": {"300 K": 8e+20, "600 K": 1e+21, "900 K": 1e+21}, "seebeck_coefficient_at_that_power_factor_microvolt_per_K": {"300 K": 123, "600 K": 91, "900 K": 54}, "gap_of_these_bands_eV": 0.03}, "ground_state": {"method": "r²SCAN+rVV10", "program": "dft", "energy_above_hull_meV_per_atom": 43, "magnetic_order": "none"}, "notes_on_the_results": {"notes": ["The undoped crystal's own electrons and holes change the coefficient by 10 μV/K or more up to 10²⁰ per cm³ at 300 K, up to 10²¹ at 600 K and up to 10²¹ at 900 K, and the second set's often at heavier doping and lower temperature too. Those values, of which some even have their sign reversed, hang on the gap, and on giving electrons and holes the same relaxation time. r²SCAN usually makes a gap too narrow. HSE06 gives these bands a gap of 0.12 eV.", "The bands have a gap of 0.03 eV, against a gap or overlap of under 0.05 eV without spin–orbit coupling. A narrow gap or an overlap can change much with the method, and these results with it.", "Within 0.3 eV of their top, the valence bands have maxima at a point near k = (0.18, 0.99, 0.01) (one valley), at a point near k = (0, 0.12, 0.4) (2 valleys, 0.03 eV lower) and at a point near k = (0.01, 0.06, 0.39) (2 valleys, 0.27 eV lower). Here k is in the reciprocal axes of the conventional cell. Valleys with a barrier of under 15 meV between them count as one.", "If the real crystal has a gap, even HSE06 may leave it too narrow or closed, since the structure was relaxed without one, which can move the bonds that set it.", "The values without an axis are for grains of all orientations side by side. It can conduct under 5% as well along b as it does at best, so the coefficient there is of little use, and a few carriers of the other sign can set it.", "The highest power factor is sought among the dopings of 10¹⁷ to 10²¹ per cm³ that give the coefficient the carriers' own sign, and leave the Fermi level within 0.5 eV of the gap. At 600 and 900 K it is still rising at one of those limits. At 600 and 900 K its coefficient is under 100 μV/K in size, so the carriers' own conduction of heat would leave a poor thermoelectric.", "The remaining notes are on the crystal's structure and ground state.", "The ground state's bands, in r²SCAN+rVV10, touch or overlap only slightly, and that functional can close a real gap."]}, "run_times": {"this_property": ["r²SCAN single point, 2 runs (8 atoms): 8 s (40 k-points) and 59 s (448 k-points) on 4 vCPUs (Intel Xeon).", "r²SCAN single point with band energies, 2 runs (8 atoms, 135 k-points): 14 s (bands at 137 k-points) and 28 s (bands at 566 k-points) on 16 vCPUs.", "r²SCAN single point with band energies, 2 runs (8 atoms, 135 k-points): 15 s (bands at 20 k-points) and 18 s (bands at 24 k-points) on 4 vCPUs (Intel Xeon).", "r²SCAN+SOC single point with band energies, 4 runs (8 atoms, 96 k-points): from 14 s (bands at 49 k-points) to 70 s (bands at 260 k-points) on 16 vCPUs, summing to 2.2 min.", "BoltzTraP2, band interpolation and Boltzmann transport (8 atoms, 10 bands, 537 irreducible k-points): 15 s on 4 vCPUs (Intel Xeon).", "BoltzTraP2, band interpolation and search for valleys (8 atoms, 10 bands, 537 irreducible k-points): 14 s on 4 vCPUs (Intel Xeon).", "Together these used 55 vCPU-minutes."]}}